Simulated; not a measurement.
{"title": "A matched pair for the selective deposition of HfO₂: Hf(NEtMe)₄, with Si(nPr)(OMe)₃ as the inhibitor, on W(110) and on Si₃N₄", "precursor": "Hf(NEtMe)₄ [tetrakis(ethylmethylamido)hafnium]", "inhibitor": "Si(nPr)(OMe)₃ [trimethoxy(propyl)silane]", "co-reactant": "H₂O [water]", "series": ["Selective deposition: each precursor, after Si(nPr)(OMe)₃ [trimethoxy(propyl)silane], on two surfaces. The first is bare W(110), and the second is amorphous Si₃N₄ with 4.3 NH₂ and 4.3 NH per nm²", "Selective deposition: Hf(NEtMe)₄ [tetrakis(ethylmethylamido)hafnium], after each inhibitor, on two surfaces. The first is bare W(110), and the second is amorphous Si₃N₄ with 4.3 NH₂ and 4.3 NH per nm²"], "method": "Plane-wave PAW DFT, on periodic slabs. Learned potentials quenched any glass and proposed the poses and paths, and r²SCAN+rVV10 refined the lowest, so it gives the structures, bond lengths and charges. The other functionals' energies are single points on those structures, with hybrids only where the slab has a gap. A lower pose or path may exist, and only a few sorts of first reaction were searched. On a layer those were up to three sorts at what is left of the surface, and one attack on the inhibitor.", "known_errors": "Such calculations failed our test of whether they predict a measured selectivity. A kinetic rule, which we fixed beforehand, turned their energies into a call of growth on one surface, on the other, or with no selectivity. It was right for 22 of 50 published cases (44%), where always saying “no selectivity” is right for 25. Of the 25 selective cases it got 6 and had 3 backwards, and it called 9 of the other 25 selective. Where all the functionals agreed it was right for 19 of 38. On 24 further cases it got 11, as does that same guess. This tests the slabs, the energies and that rule together, and says nothing of any one energy's accuracy. The simpler comparisons of rates that are given here weren't tested themselves, and neither they nor the methods' agreement should be read as a forecast of whether or where a film grows. Each surface is one small, ideal patch, which is taken to stay as it is. A rate is that of the most reactive site that was found, however scarce, so a face with few such sites can seem as reactive as one with many. Steps, grain boundaries, dirt, later reactions, the precursor's decomposition in the gas and the growth of nuclei are left out, so a ratio of first steps' rates isn't a film's selectivity. This method's transition states missed our check against measurements: r²SCAN+rVV10 put 18 of 19, mostly of small molecules on silicon and metals, lower against the gas than experiments do, and was off by 0.38 eV on average (76% of their mean size, or 3.7 decades in a rate at 250 °C), and rev-vdW-DF2 by 0.30 eV (59%). A second check judged r²SCAN+rVV10's mean errors by pass marks that we fixed beforehand. Its measurements are mostly of small molecules, and its desorptions mostly of weakly bound ones, near 200 K. The 55 free-energy barriers to desorption from metals were 22% off, mostly too high, which passes, but is no better than guessing one value for all (rev-vdW-DF2 was 30% off, mostly too low, and misses). Without Au and Ag r²SCAN+rVV10's error is 32%, which would miss. The 31 on bare oxides and graphite were 18% off, which passes (rev-vdW-DF2 was 29% off, and misses). The 20 prefactors of desorption were 1.5 decades off, mostly too high, which only just passes, but is no better than guessing one value for all. The 16 free-energy barriers to a first reaction on metals were 26% off, mostly too low, which misses (rev-vdW-DF2 was 26% off, mostly too low, and misses). The 14 free-energy barriers to a layer's decomposition on metals were 51% off, mostly too high, which misses, and is no better than guessing one value for all (rev-vdW-DF2 was 50% off, and misses). The worst was four times too high, in a perfect layer that left its fragments no free site, and 3 more layers gave no value. The 10 chances that a precursor reacts at a collision were 4.2 decades off, too high in 8, which misses, and is no better than guessing one value for all (rev-vdW-DF2 was 4.0 decades off, too high in 8, and misses). About half of those references are our estimates from the dose that saturates a face, whereas the calculation is for its best site. The 12 chances that H₂ or CH₄ reacts at a collision with a metal were 1.6 decades off, too high in 12, which passes (rev-vdW-DF2 was 1.0 decades off, too high in 10, and passes). The 43 full layers' densities were 27% off, which misses. On metals the outcome was right for 42 of 43 molecules that react on heating, and 18 of 27 that leave whole, which misses. Another 5 of its slowest cases hadn't ended. No rate was checked for a precursor of Mo, Ru or Hf, on a native oxide, or for any precursor on a layer. The Si₃N₄ slab isn't in its lowest form. The values here count from the slab as it was prepared, unless they say otherwise.", "definitions": "Energies are electronic ones, in eV, with no zero-point term. A binding energy, a top and a reaction energy count from the surface and the molecule apart, and are negative where they lie lower. A reaction's top is its highest saddle, or what stands in for one, and its products may lie higher still. Its barrier is that top above the whole molecule's bound state, as it's given. No barrier was searched between that state and the gas or a path's start, so the desorption barrier is taken as the binding's size. A reaction's values are those of the site where its path was followed, and its product may lie lower at another. A table of the fastest reaction's rates takes each method's own fastest at each temperature. But on a layer each reaction's way in from the gas was followed too, and gives the top where it's the harder step. A layer's loss counts from the intact layer, with any co-reactant apart. It's that of one of the better-held molecules, so a weaker one may go sooner, and the last ones later. A method that has no value for it is given r²SCAN+rVV10's in the fates. Those and the uptakes are a freshly dosed layer's, before any co-reactant. A star marks what is bound to the surface, and ·H a molecule or ligand that has taken up a hydrogen.", "rates": {"about": "Rates are by transition-state theory, from each named method's energies on r²SCAN+rVV10's structures, with a value for each temperature. The spread is the range of the methods' logarithms. rev-vdW-DF2 and optB88-vdW are close kin, so their agreement shows little. Gases are ideal, with their translation, rigid rotation, symmetry number and spin. Calculated vibrations are r²SCAN+rVV10's harmonic ones, of the whole molecule and of the surface's light atoms that it engages. A small imaginary one counts as real, and any under 50 cm⁻¹ is raised to that. Estimated vibrations come from a rule of ours, which turns a gas's rigid motions into soft vibrations and is fitted to calculated ones, so their prefactors are only typical ones. On 919 calculated states, most of them outside that fit, it misses the free energy's thermal part by 12% on average (about 13-fold in a rate at 280 °C), and by far more with bulky ligands, so it's shifted to match a like calculated state where there is one. For a bulky precursor that is bonded or reacting on an insulator's layer, that shift instead comes from fits of ours to how tightly its structure is held, made on about 4,000 calculated states. With each face left out in turn, they miss those states' thermal part by 5% on average (about threefold in a rate at 250 °C). They're less sure in the most crowded states, and at a top that is no saddle. On a conductor's layer the same fits are used, and are less sure, since they were made on insulators. They're corrected there by half of their mean miss on the clean face, for that precursor or else for others. Every site is taken to cover 0.2 nm², to match the calculated one, to ignore its neighbours and to trap each molecule that strikes it while it's empty. Desorption follows from that by detailed balance. “At once” marks a constant over kT/h, about 10¹³ s⁻¹, where this theory fails and no spread is given. A reaction's rate is how fast an unreacted site is converted for good, if that were its only reaction. A product can fall back until its by-product leaves, or until a further step uses it up, which is assumed to take a second. Only the time that a site spends unreacted is counted, so a rate can exceed that step's. A layer's group that leaves as a molecule counts as lost only once it's in the gas. An H atom that splits off an arriving molecule on a metal is assumed not to return. The rate includes the wait for a molecule, so it can't exceed the collisions, and methods that all reach that limit may still differ on the barrier. Tunnelling, other conformers and a weakly bound molecule's free gliding are left out, so the spread isn't the whole error. These are single steps on an ideal face, and not rates of growth.", "celsius": [150, 250, 350], "pressures_Pa": {"precursor": 10, "inhibitor": 100, "co-reactant": 100}}, "surfaces": {"W(110)": {"is": "bare W(110)", "work_function_eV": {"r²SCAN+rVV10": 4.99}}, "Si₃N₄": {"is": "amorphous Si₃N₄ with 4.3 NH₂ and 4.3 NH per nm²", "note": "This is one patch of 1.2 nm² of one glass, whose sites differ from each other and from other patches'. Its top has tetrahedra that share an edge, which may be unusually reactive.", "slab's_band_edges_from_the_vacuum_eV": {"r²SCAN+rVV10": {"highest_filled": -4.53, "lowest_empty": -0.76}, "HSE06-D3(BJ)": {"highest_filled": -5.15, "lowest_empty": -0.75}}}}, "precursor_on_the_clean_surfaces": {"W(110)": {"cell": "1.13 nm², 64 atoms before the gas, 3×3 k-points and 510 eV", "doubts": ["Some of these results are doubtful; see the notes after them."], "whole_molecule": {"held_by": "3 bonds between its Hf and the face's W and 3 bonds between its N and the face's W", "shortest_distances_Å": {"its Hf to the face's W": 3.0, "its N to the face's W": 2.31}, "its_most_stretched_bond": "Hf–N, by 7%", "bader_charge_of_the_bound_molecule_e": -0.41, "binding_energy_eV": {"r²SCAN+rVV10": -3.84, "rev-vdW-DF2": -3.23, "optB88-vdW": -3.2, "spread": "0.64 eV (17%)"}, "vibrations": "calculated", "desorption": {"log10_prefactor_per_second_at_250_C": 23.9, "log10_rate_constant_per_second": {"r²SCAN+rVV10": [-21.7, -12.9, -7.0], "rev-vdW-DF2": [-14.5, -7.1, -2.2], "optB88-vdW": [-14.1, -6.8, -1.9], "spread": [7.6, 6.1, 5.1]}}}, "fastest_reaction_by_r²SCAN+rVV10_at_250_C": {"equation": "Hf(NEtMe)₄ → C₁₂H₃₁HfN₄* + H*, by C–H scission", "doubts": ["Some of these results are doubtful; see the notes after them."], "sort": "scission of one of its C–H bonds", "lengths_at_its_top_Å": {"C–H, parting": 1.49}, "bader_charge_of_the_gas's_atoms_at_its_end_e": -1.27, "barrier_eV": {"r²SCAN+rVV10": 0.43, "rev-vdW-DF2": 0.41, "optB88-vdW": 0.48, "spread": "0.07 eV (16%)"}, "vibrations": "calculated", "log10_prefactor_per_second_at_250_C": 12.9, "notes_on_the_results": {"doubts": ["On its path the molecule comes near its periodic image, so the values include that contact."]}}, "log10_rate_of_the_fastest_reaction_per_site_per_second": {"r²SCAN+rVV10": [4.1, 4.1, 4.0], "rev-vdW-DF2": [4.1, 4.1, 4.0], "optB88-vdW": [4.1, 4.1, 4.0], "spread": [0.0, 0.0, 0.0]}, "other_reactions": [{"equation": "Hf(NEtMe)₄ → Hf(NEtMe)₃* + NEtMe*", "doubts": ["Some of these results are doubtful; see the notes after them."], "notes_on_the_results": {"doubts": ["At 250 °C its product mostly falls back.", "On its path the molecule comes near its periodic image, so the values include that contact.", "Its reaction energy is that of a lower form of the product, to which no way was calculated."]}}], "notes_on_the_results": {"doubts": ["The bound molecule comes within 2.4 Å of its periodic image, so its energy includes that contact."]}}, "Si₃N₄": {"cell": "2.33 nm², 210 atoms before the gas, 1×1 k-points and 510 eV", "whole_molecule": {"held_by": "1 bond between its Hf and the face's N and 1 hydrogen bond between its N and the face's H", "shortest_distances_Å": {"its Hf to the face's N": 2.6, "its N to the face's H": 2.13}, "bader_charge_of_the_bound_molecule_e": -0.02, "binding_energy_eV": {"r²SCAN+rVV10": -1.25, "rev-vdW-DF2": -0.99, "optB88-vdW": -1.36, "HSE06-D3(BJ)": -1.36, "ωB97M-V": -1.38, "spread": "0.39 eV (31%)"}, "vibrations": "calculated", "desorption": {"log10_prefactor_per_second_at_250_C": 21.3, "log10_rate_constant_per_second": {"r²SCAN+rVV10": [7.7, 10.4, 12.1], "rev-vdW-DF2": [10.9, 12.9, "at once"], "optB88-vdW": [6.4, 9.3, 11.2], "HSE06-D3(BJ)": [6.4, 9.3, 11.2], "ωB97M-V": [6.2, 9.1, 11.1], "spread": [4.7, 3.8, null]}}}, "fastest_reaction_by_r²SCAN+rVV10_at_250_C": {"equation": "N–H* + Hf(NEtMe)₄ → N–Hf(NEtMe)₃* + HNEtMe", "sort": "exchange of its NEtMe with the face's N–H", "lengths_at_its_top_Å": {"N–H, parting": 1.29, "H–N, forming": 1.33, "Hf–N, forming": 2.39}, "barrier_eV": {"r²SCAN+rVV10": 0.48, "rev-vdW-DF2": 0.4, "optB88-vdW": 0.41, "HSE06-D3(BJ)": 0.46, "ωB97M-V": 0.57, "spread": "0.17 eV (35%)"}, "top_eV": {"r²SCAN+rVV10": -0.77, "rev-vdW-DF2": -0.58, "optB88-vdW": -0.95, "HSE06-D3(BJ)": -0.9, "ωB97M-V": -0.81, "spread": "0.37 eV (48%)"}, "reaction_energy_with_the_by_product_in_the_gas_eV": {"r²SCAN+rVV10": -0.68, "rev-vdW-DF2": -0.57, "optB88-vdW": -0.83, "HSE06-D3(BJ)": -0.92, "ωB97M-V": -0.81, "spread": "0.35 eV (51%)"}, "the_same_with_the_product_settled_to_a_lower_form_which_the_rates_do_not_use_eV": {"r²SCAN+rVV10": -0.99, "rev-vdW-DF2": -0.86, "optB88-vdW": -1.12, "HSE06-D3(BJ)": -1.21, "ωB97M-V": -1.11, "spread": "0.35 eV (35%)"}, "desorption_barrier_of_the_by_product_eV": {"r²SCAN+rVV10": 0.59, "rev-vdW-DF2": 0.47, "optB88-vdW": 0.63, "HSE06-D3(BJ)": 0.5, "ωB97M-V": 0.66, "spread": "0.19 eV (32%)"}, "vibrations": "calculated", "log10_prefactor_per_second_at_250_C": 12.5}, "log10_rate_of_the_fastest_reaction_per_site_per_second": {"r²SCAN+rVV10": [3.8, 2.3, 1.2], "rev-vdW-DF2": [1.9, 0.6, -0.3], "optB88-vdW": [4.1, 3.8, 2.7], "HSE06-D3(BJ)": [4.1, 3.5, 2.3], "ωB97M-V": [4.0, 2.7, 1.5], "spread": [2.2, 3.2, 3.0]}, "other_reactions": [{"equation": "Hf(NEtMe)₄ → HfC₁₂H₃₂N₄*, with new covalent bonds, with further changes of bonds", "doubts": ["Some of these results are doubtful; see the notes after them."], "r²SCAN+rVV10": {"reaction_energy_eV": -2.15}, "notes_on_the_results": {"doubts": ["Bonds other than its own changed too, and the energies include that.", "Its reaction energy is that of a lower form of the product, to which no way was calculated."]}}]}}, "inhibitor_on_the_clean_surfaces": {"W(110)": {"cell": "1.13 nm², 64 atoms before the gas, 3×3 k-points and 540 eV", "doubts": ["Some of these results are doubtful; see the notes after them."], "whole_molecule": {"held_by": "2 bonds between its Si and the face's W and 4 bonds between its O and the face's W", "shortest_distances_Å": {"its Si to the face's W": 2.61, "its O to the face's W": 2.15}, "its_most_stretched_bond": "Si–O, by 26%", "bader_charge_of_the_bound_molecule_e": -0.95, "binding_energy_eV": {"r²SCAN+rVV10": -2.41, "rev-vdW-DF2": -2.03, "optB88-vdW": -2.0, "spread": "0.41 eV (17%)"}, "vibrations": "calculated", "desorption": {"log10_prefactor_per_second_at_250_C": 21.8, "log10_rate_constant_per_second": {"r²SCAN+rVV10": [-6.4, -1.0, 2.6], "rev-vdW-DF2": [-1.8, 2.7, 5.8], "optB88-vdW": [-1.5, 3.0, 6.0], "spread": [4.9, 4.0, 3.4]}}}, "fastest_reaction_by_r²SCAN+rVV10_at_250_C": {"equation": "Si(nPr)(OMe)₃ → C₆H₁₅O₃Si* + H*, by C–H scission", "doubts": ["Some of these results are doubtful; see the notes after them."], "sort": "scission of one of its C–H bonds", "lengths_at_its_top_Å": {"C–H, parting": 1.46}, "bader_charge_of_the_gas's_atoms_at_its_end_e": -1.93, "barrier_eV": {"r²SCAN+rVV10": 0.49, "rev-vdW-DF2": 0.49, "optB88-vdW": 0.56, "spread": "0.07 eV (14%)"}, "vibrations": "calculated and estimated", "log10_prefactor_per_second_at_250_C": 13.6, "notes_on_the_results": {"doubts": ["In its product's settled form a further bond (Si–O) is 53% longer than in the gas, and so has all but parted.", "Its reaction energy is that of a lower form of the product, to which no way was calculated."]}}, "log10_rate_of_the_fastest_reaction_per_site_per_second": {"r²SCAN+rVV10": [5.3, 5.3, 5.2], "rev-vdW-DF2": [5.3, 5.3, 5.2], "optB88-vdW": [5.3, 5.3, 5.2], "spread": [0.0, 0.0, 0.0]}, "other_reactions": [{"equation": "Si(nPr)(OMe)₃ → Si(nPr)(OMe)₂* + OMe*", "doubts": ["Some of these results are doubtful; see the notes after them."], "notes_on_the_results": {"doubts": ["Its reaction energy is that of a lower form of the product, to which no way was calculated."]}}], "notes_on_the_results": {"doubts": ["The bound molecule has a bond far longer than in the gas (Si–O, by 26%), so it's only loosely called whole."]}}, "Si₃N₄": {"cell": "1.16 nm², 105 atoms before the gas, 1×1 k-points and 540 eV", "whole_molecule": {"held_by": "3 hydrogen bonds between its O and the face's H", "shortest_distances_Å": {"its O to the face's H": 2.13}, "bader_charge_of_the_bound_molecule_e": -0.01, "binding_energy_eV": {"r²SCAN+rVV10": -0.92, "rev-vdW-DF2": -0.81, "optB88-vdW": -1.1, "HSE06-D3(BJ)": -0.98, "ωB97M-V": -1.02, "spread": "0.29 eV (32%)"}, "vibrations": "calculated", "desorption": {"log10_prefactor_per_second_at_250_C": 19.6, "log10_rate_constant_per_second": {"r²SCAN+rVV10": [10.0, 11.8, 13.1], "rev-vdW-DF2": [11.3, 12.9, "at once"], "optB88-vdW": [7.8, 10.1, 11.6], "HSE06-D3(BJ)": [9.3, 11.3, 12.6], "ωB97M-V": [8.8, 10.9, 12.3], "spread": [3.5, 2.8, null]}}}, "fastest_reaction_by_r²SCAN+rVV10_at_250_C": {"equation": "N–H* + Si(nPr)(OMe)₃ → N–Si(nPr)(OMe)₂* + MeOH", "sort": "exchange of its OMe with the face's N–H", "lengths_at_its_top_Å": {"N–H, parting": 1.06, "Si–O, parting": 2.54, "H–O, forming": 1.56, "Si–N, forming": 1.83}, "barrier_eV": {"r²SCAN+rVV10": 1.37, "rev-vdW-DF2": 1.28, "optB88-vdW": 1.34, "HSE06-D3(BJ)": 1.37, "ωB97M-V": 1.48, "spread": "0.20 eV (15%)"}, "top_eV": {"r²SCAN+rVV10": 0.45, "rev-vdW-DF2": 0.47, "optB88-vdW": 0.24, "HSE06-D3(BJ)": 0.4, "ωB97M-V": 0.47, "spread": "0.23 eV (51%)"}, "reaction_energy_with_the_by_product_in_the_gas_eV": {"r²SCAN+rVV10": -0.14, "rev-vdW-DF2": -0.08, "optB88-vdW": -0.25, "HSE06-D3(BJ)": -0.33, "ωB97M-V": -0.2, "spread": "0.25 eV (179%)"}, "desorption_barrier_of_the_by_product_eV": {"r²SCAN+rVV10": 0.53, "rev-vdW-DF2": 0.48, "optB88-vdW": 0.59, "HSE06-D3(BJ)": 0.5, "ωB97M-V": 0.55, "spread": "0.11 eV (21%)"}, "vibrations": "calculated", "log10_prefactor_per_second_at_250_C": 10.9}, "log10_rate_of_the_fastest_reaction_per_site_per_second": {"r²SCAN+rVV10": [-9.3, -8.2, -7.5], "rev-vdW-DF2": [-9.6, -8.5, -7.7], "optB88-vdW": [-6.8, -6.2, -5.8], "HSE06-D3(BJ)": [-8.7, -7.7, -7.0], "ωB97M-V": [-9.5, -8.4, -7.6], "spread": [2.8, 2.3, 1.9]}}}, "inhibitor_layers": {"W(110)": {"form": "a layer of SiC₅H₁₃O₂ and CH₂O from Si(nPr)(OMe)₃, held by Si–W and O–W bonds (Si(nPr)(OMe)₃ → SiC₅H₁₃O₂* + CH₂O* + ½ H₂)", "doubts": ["Some of these results are doubtful; see the notes after them."], "molecules_in_the_cell": 3, "molecules_per_nm2": 2.0, "height_Å": 6.3, "bonds_to_the_face_of_its_largest_fragment": {"Si–W": {"for_each_molecule": 1.0, "mean_Å": 2.51}, "O–W": {"for_each_molecule": 2.0, "mean_Å": 2.21}}, "share_of_the_face_hidden_from_above": 0.98, "widest_opening_from_above_Å": 0.8, "widest_opening_with_one_missing_Å": 5.0, "energy_of_adding_the_first_eV": {"r²SCAN+rVV10": -2.94, "rev-vdW-DF2": -2.58, "optB88-vdW": -2.53, "spread": "0.41 eV (14%)"}, "loss_by_heat": {"equation": "C₅H₁₃O₂Si* → C₃H₇* + C₂H₆O₂Si*", "doubts": ["Some of these results are doubtful; see the notes after them."], "vibrations": "estimated", "notes_on_the_results": {"doubts": ["By r²SCAN+rVV10 at 250 °C its product mostly falls back, so its rate of crossing is an upper limit on its decomposing by this path.", "A stretch of its way has no located saddle, and a higher one may lie there.", "Its top has no imaginary vibration among the atoms that were moved, so it's very flat, or needs more of the face to move.", "In C₅H₁₃O₂Si* → C₃H₇* + C₂H₆O₂Si* nothing was followed to the gas. Its products lie where the path ended, which may be far above their lowest places. So the molecule may decompose nearly as fast as it crosses that top.", "Its molecules also rest on the face by a fully bonded N, O or S. Scissions at that atom weren't searched, so the layer may go far sooner than this."]}}, "notes_on_the_results": {"doubts": ["The program warned of the cell with 4 molecules (density in vacuum)."]}}, "Si₃N₄": {"no_layer": "No layer was built, since by r²SCAN+rVV10 the whole molecule leaves within a second even at 100 °C, and no reaction that was found would leave a lasting product within an hour at 1 kPa and up to 400 °C."}}, "precursor_on_a_layer_with_one_molecule_missing": {"W(110)": {"note": "These take the layer as given, though r²SCAN+rVV10 doesn't show it to stay at 350 °C.", "cell": "1.48 nm², with 134 atoms in the slab and its layer, 2×2 k-points and a cutoff of 540 eV", "not_searched": ["No further reaction was searched, since in the learned potential the precursor reacts freely with the face itself."], "whole_molecule": {"held_by": "no bond or hydrogen bond, going by distances", "shortest_distances_Å": {"its H to the face's W": 2.24}, "height_of_its_Hf_above_the_undisturbed_layer's_highest_heavy_atom_Å": 0.7, "bader_charge_of_the_bound_molecule_e": -0.03, "binding_energy_eV": {"r²SCAN+rVV10": -1.3, "rev-vdW-DF2": -1.09, "optB88-vdW": -1.52, "spread": "0.43 eV (33%)"}, "vibrations": "estimated", "desorption": {"log10_prefactor_per_second_at_250_C": 20.4, "log10_rate_constant_per_second": {"r²SCAN+rVV10": [6.3, 9.0, 10.8], "rev-vdW-DF2": [8.7, 11.0, 12.5], "optB88-vdW": [3.7, 6.9, 9.1], "spread": [5.0, 4.1, 3.4]}}}, "fastest_reaction_by_r²SCAN+rVV10_at_250_C": {"equation": "Hf(NEtMe)₄ → C₁₂H₃₁HfN₄* + H*, by C–H scission", "doubts": ["Some of these results are doubtful; see the notes after them."], "sort": "scission of one of its C–H bonds", "lengths_at_its_top_Å": {"C–H, parting": 1.64}, "barrier_eV": {"r²SCAN+rVV10": 0.51, "rev-vdW-DF2": 0.54, "optB88-vdW": 0.65, "spread": "0.14 eV (27%)"}, "vibrations": "estimated", "log10_prefactor_per_second_at_250_C": 13.5, "notes_on_the_results": {"doubts": ["By r²SCAN+rVV10 at 250 °C its H could return within a second, so its rate holds only if that H is carried off.", "Its saddle wasn't followed down to the reactants and the products.", "The search met a form of the layer that lies 0.20 eV below the one that it was given, and its energies count from that.", "The search took the layer to a still lower form. Relaxed alone in r²SCAN+rVV10, it lies 0.07 eV lower for the products on the surface, and that energy counts from it. No barrier to the layer's change was calculated."]}}, "log10_rate_of_the_fastest_reaction_per_site_per_second": {"r²SCAN+rVV10": [4.1, 4.0, 3.7], "rev-vdW-DF2": [4.0, 3.1, 2.2], "optB88-vdW": [4.1, 4.1, 3.9], "spread": [0.1, 1.0, 1.7]}, "notes_on_the_results": {"doubts": ["The search met a form of the layer that lies 0.20 eV below the one that it was given, and its energies count from that.", "The search took the layer to a still lower form. Relaxed alone in r²SCAN+rVV10, it lies 0.07 eV lower for the bound precursor, and that energy counts from it. No barrier to the layer's change was calculated."]}}}, "comparison": {"about": "These are calculated steps on ideal slabs, and no forecast of whether or where a film grows, even where the methods agree. A rule that we built on such steps called 22 of 50 published cases of selective deposition rightly (44%), where always saying “no selectivity” gets 25. What follows comes from the same states as the rates above. The precursor's uptake is how often an empty site gains it for at least a second. Where the bound molecule stays that long, every collision is assumed to count, less any that a calculated saddle before that state turns back. Otherwise it's the collisions times the chance of its likeliest reaction that leaves its central atom there. It has a range where a product can fall back or carry that atom off, or where the whole molecule, if it ignored its neighbours, would fill most sites but leaves within a second, as the further step that uses that state up takes a second or no time. Where r²SCAN+rVV10 has a by-product leave within that second, its calculated exit is the further step, and gives no range. By our own criterion the inhibitor stays where a lone molecule takes the layer's form within 100 s at 100 Pa, and then can't return to the gas within a second. A form that loses an H to a metal, or an acidic one to a bare metallic nitride's N or a metal's adsorbed O (whose hop to the metal is assumed), stays instead unless it's over 0.2 eV uphill in free energy, with that H adsorbed or gone as H₂ at 0.1 Pa, and always where we lack the H's energy. The layer is then taken to be complete, unless heat removes one of its molecules, or takes one over the top of a scission on a metal (other than a β hydrogen's), within a second, which may only thin it, and the precursor then has no rate. Nor has it where a form that wouldn't last crosses such a top, or loses one of two fragments other than H, sooner than it returns to the gas. Otherwise, where no form stays the surface is taken to be clean, though a few molecules may still break there, and where only another form does, whose layer wasn't calculated, the precursor has no rate. A layer is full by our own cut-off on what a further molecule gains, and a missing molecule's site is as it was before the inhibitor came. Further bonds, cross-links and reactions of a molecule's leftover ligands are left out, and only a few sorts of loss were searched. A form that has given off a by-product is assumed not to return, though on a hydroxylated oxide it might, by taking a neighbouring OH's proton.", "the_inhibitor's_fate": {"W(110)": {"note": "These leave out a possible way of decomposing, which wasn't searched.", "r²SCAN+rVV10": ["stays unless it decomposes", "stays unless it decomposes", "may decompose"], "rev-vdW-DF2": ["stays unless it decomposes", "stays unless it decomposes", "may decompose"], "optB88-vdW": ["stays unless it decomposes", "stays unless it decomposes", "may decompose"]}, "Si₃N₄": {"r²SCAN+rVV10": ["reacts too slowly to stay", "reacts too slowly to stay", "reacts too slowly to stay"], "rev-vdW-DF2": ["reacts too slowly to stay", "reacts too slowly to stay", "reacts too slowly to stay"], "optB88-vdW": ["reacts too slowly to stay", "reacts too slowly to stay", "reacts too slowly to stay"], "HSE06-D3(BJ)": ["reacts too slowly to stay", "reacts too slowly to stay", "reacts too slowly to stay"], "ωB97M-V": ["reacts too slowly to stay", "reacts too slowly to stay", "reacts too slowly to stay"]}}, "log10_of_the_precursor's_uptake_on_W(110)_over_that_on_Si₃N₄": {"without the inhibitor": {"r²SCAN+rVV10": [0.3, 1.7, 2.8], "rev-vdW-DF2": [2.2, 3.5, 4.3], "optB88-vdW": [0.0, 0.3, 1.3], "spread": [2.2, 3.2, 3.0]}}, "at_250_C": {"the inhibitor": "By r²SCAN+rVV10, on W(110) the inhibitor stays unless it decomposes, and on Si₃N₄ it reacts too slowly to stay. On W(110) heat breaks up a better-held molecule of the layer in very roughly 10^2 s (C₅H₁₃O₂Si* → C₃H₇* + C₂H₆O₂Si*, +1.3 eV), though its fragments lie so high, where its path ended, that they would nearly always rejoin. What that leaves can differ from the calculated gap. On W(110) the layer may decompose far sooner than calculated, by a scission that wasn't searched. On W(110) each of its molecules keeps a reactive group on its Si, whose further reactions are left out. On W(110) no rate is given for the layer's loss by H₂O.", "without the inhibitor": "By r²SCAN+rVV10, on W(110) the precursor binds by 3.8 eV and stays, and is assumed to be taken up at every collision, which is an upper limit, as any barrier on its way in is left out. On Si₃N₄ the precursor is taken up by reacting (N–H* + Hf(NEtMe)₄ → N–Hf(NEtMe)₃* + HNEtMe), at about 10^2 s⁻¹. Its calculated uptake is at least tenfold faster on W(110) by r²SCAN+rVV10 and rev-vdW-DF2, but within tenfold on the two by optB88-vdW. It's over 1 s⁻¹ on both by all 3 methods."}}, "run_times": {"about": "Measured hours of all the calculations that this pair draws on, most of which other records share. A card is a GPU.", "programs": ["dft", "dft", "PET-MAD-S 1.6.0", "dft-python", "simple-dftd3 1.7"], "r²SCAN+rVV10": {"core_hours": 2393.72}, "rev-vdW-DF2": {"core_hours": 176.22}, "optB88-vdW": {"core_hours": 199.52}, "HSE06-D3(BJ)": {"core_hours": 13.9, "card_hours": 0.07}, "ωB97M-V": {"core_hours": 1.4, "card_hours": 0.28}, "searches, and other runs": {"core_hours": 633.61, "card_hours": 0.19}}}